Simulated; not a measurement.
{"property": "formation energy and charge levels of a defect in a 2D semiconductor or insulator", "host": "monolayer WS₂ (2H) under 4% biaxial tension", "formula": "WS2", "defect": "an interstitial of W inside the layer", "symbol": "W_i", "series": ["Interstitials in monolayer WS₂ under 4% biaxial tension, with what is put in changing", "W_i in monolayer WS₂, with the biaxial strain changing"], "method": "Plane-wave PAW DFT in our DFT code, on a free-standing monolayer that repeats only in its plane, with no symmetry and no vibrations. r²SCAN+rVV10 made 94 rough relaxations in a cell of 48 sites at one k-point, from different sites, remade bonds, random moves and net spins, and from the lowest neutral shapes among 120 relaxations in the learned potential PET-MAD and in another. r²SCAN+rVV10 relaxed the lowest few at each charge in the main cell of 108 sites at Γ, and HSE06, which has no dispersion here, relaxed the lowest few of those, and each charge's shape at the next. r²SCAN+rVV10 also tried HSE06's lowest. rev-vdW-DF2 relaxed only r²SCAN+rVV10's lowest, or failing that HSE06's. Each of these three functionals has its own lattice, which is strained and held. Forces were brought under 0.025 eV/Å. The charges from −2 to +2 were tried. The screened hybrid is a single point on HSE06's structure. It is r²SCAN with a share of exact exchange that follows the sheet's calculated screening, from 6% at short range to 100% at long range. Spin–orbit coupling is only in the values that name it, which are single points with any moment along the normal. Each listed charge's lowest state in the main cell was tested by our DFT code's search for lower electronic states. A charged cell is corrected to a lone defect by our own form of the dielectric-slab correction (after Komsa and others, Phys. Rev. X 4, 031044), with r²SCAN+rVV10's static polarisabilities and the far atoms' potentials.", "lab_check_and_known_error": "This kind missed its lab check for levels, sites and ionisation energies, and passed it for the type of doping. The levels were measured by tunnelling in Mo and W dichalcogenides on substrates, while these sheets are free, and are themselves uncertain by 0.1 to 0.35 eV. With spin–orbit shifts added, HSE06's one-electron levels missed 21 measured depths by 0.30 eV on average (14% of the gap, against a mark of 10%), mostly by being shallower, and ordered 87% of clearly different pairs rightly. Its charge transition levels missed 12 by 0.29 eV (15%), the screened hybrid's by 0.27 (14%), and both ordered only 55% rightly. HSE06 had the measured type of doping in 24 of 26 cases, and the site, shape or spin in 10 of 14, some of them measured on thicker crystals, and two hosts' ionisation energies missed by 3% on average. Before doubtful measurements were set aside those were 25 of 29, 10 of 15 and, for three hosts, 6%. No formation energy was checked against a measurement. In r²SCAN+rVV10, and mostly in Mo and W dichalcogenides, a cell about twice as large moved formation energies and levels by 0.02 eV on average (under 1% of the mean energy or gap), though a shallow carrier's can move by 0.2. In that functional VASP repeated 49 formation energies to 0.02 eV on average (0.7% of their mean size), and 99 levels to under 0.01 eV (0.3% of the gap). In 59 cases from across this kind, a search with three times the starts found an HSE06 state that was over 0.1 eV lower (4% of a typical gap) at 10 of 195 charges, by up to 0.85 eV, though at none in a Mo or W dichalcogenide.", "definitions": "A defect counts as named while its guests stay near their sites and no other atom leaves its own by most of a bond. Other defects of the same atoms, such as swaps, weren't searched in full. Charge transition levels are thermodynamic, between the lowest shapes and spins found at each charge, and include the weakly screened energy of charging a sheet in vacuum. Of the band gaps, only the screened hybrid's and G₀W₀'s have that energy too, so a level just beyond another method's edge (a negative depth) can be inside a free sheet's gap. The screened hybrid's depths can be a few tenths of an eV too large, as its gap is mostly wider than G₀W₀'s and lacks spin–orbit coupling. A substrate or a dielectric would narrow the gap, and make donors and acceptors shallower. A carrier spreads over the cell if its mean weight on the outer half of the atoms is over 60% of that on all. A charge that is only such a carrier isn't counted, and a method that doesn't hold a charge has no value for its levels. A defect that is positive at mid-gap acts as a donor, and one that is negative as an acceptor, while a neutral one may still be a deep trap. There two charges are given where a level lies within 0.1 eV, and a neutral defect's spread carrier counts as given up. The screening length is 2π times the in-plane polarisability. One-electron levels are Kohn–Sham eigenvalues above that method's valence band, aligned by the far atoms with no charge correction. They're among the ten bands on either side of the last filled one, less those that spread over the cell. Without spin or spin–orbit coupling each holds two electrons. HSE06's solid reservoirs have r²SCAN+rVV10's cells, which are scaled to its own minimum unless they hold layers, chains or molecules. In a limit that is rich in one of the host's elements, the monolayer sets the other's, and no further compound is considered. A method in which the monolayer is unstable against its elements has no such limits. Heights count from the bent sheet, and nearest atoms are in Å from the defect's middle, with z along the normal. Moments are Hirshfeld's. A small v is a vacancy.", "notes": ["In r²SCAN+rVV10 the level to the charge +2 lies well inside the valence band, and isn't listed.", "At the charge -1, r²SCAN+rVV10 didn't hold a further electron at the defect.", "In r²SCAN+rVV10 the level to the charge -2 lies well inside the conduction band, and isn't listed.", "In HSE06 the charge +1 is stable over less than 0.15 eV, which is within the method's error."], "host_values": {"lattice_constants_Å": {"HSE06": [3.285], "r²SCAN+rVV10": [3.297], "rev-vdW-DF2": [3.3]}, "bonds_in_HSE06_Å": {"W–S": [2.43]}, "band_gap_eV": {"HSE06": 1.38, "screened hybrid": 1.91, "r²SCAN+rVV10": 1.02, "rev-vdW-DF2": 1.01, "r²SCAN+rVV10 with spin–orbit coupling": 0.99}, "valence_band_from_the_vacuum_eV": {"HSE06": -5.89, "screened hybrid": -6.17, "r²SCAN+rVV10": -5.69, "rev-vdW-DF2": -5.74, "r²SCAN+rVV10 with spin–orbit coupling": -5.67}, "static_screening_length_in_r²SCAN+rVV10_Å": 41.2, "formation_energy_eV_per_formula_unit": {"HSE06": -2.58, "r²SCAN+rVV10": -2.39, "rev-vdW-DF2": -2.34}}, "formation_energy_when_neutral_eV": {"from bcc W": {"HSE06": 4.4, "r²SCAN+rVV10": 4.28, "rev-vdW-DF2": 4.14}, "W-rich": {"HSE06": 4.4, "r²SCAN+rVV10": 4.28, "rev-vdW-DF2": 4.14}, "S-rich": {"HSE06": 6.98, "r²SCAN+rVV10": 6.67, "rev-vdW-DF2": 6.49}}, "energy_released_as_the_free_neutral_atom_joins_the_sheet_eV": {"HSE06": 3.26, "r²SCAN+rVV10": 4.07, "rev-vdW-DF2": 4.59}, "charge_with_the_Fermi_level_at_mid_gap": {"HSE06": "0", "screened hybrid": "0", "r²SCAN+rVV10": "0", "rev-vdW-DF2": "0"}, "charges_stable_within_the_gap": {"HSE06": [1, 0], "screened hybrid": [1, 0]}, "charge_transition_levels": [{"transition": "(+1/0)", "from_the_vacuum_eV": {"HSE06": -5.84, "screened hybrid": -5.84, "r²SCAN+rVV10": -5.81, "rev-vdW-DF2": -5.88, "r²SCAN+rVV10 with spin–orbit coupling": -5.81}, "above_the_valence_band_eV": {"HSE06": 0.05, "screened hybrid": 0.33, "r²SCAN+rVV10": -0.12, "rev-vdW-DF2": -0.14, "r²SCAN+rVV10 with spin–orbit coupling": -0.13}, "below_the_conduction_band_eV": {"HSE06": 1.33, "screened hybrid": 1.58, "r²SCAN+rVV10": 1.14, "rev-vdW-DF2": 1.14, "r²SCAN+rVV10 with spin–orbit coupling": 1.12}}], "agreement_of_the_methods": "HSE06, r²SCAN+rVV10 and rev-vdW-DF2 agree on the sign of the formation energy from the elements, and span 0.26 eV, or 6% of the largest. HSE06, screened hybrid, r²SCAN+rVV10 and rev-vdW-DF2 agree on its charge at mid-gap. From the vacuum, the 4 functionals' (+1/0) levels span 0.07 eV, or 5% of HSE06's gap.", "states": [{"charge": 1, "method": "HSE06", "net_spin_μB": 1, "structure": "One W lies 1.12 Å along the normal from a site of W, with 7 W at 2.23 and 3.58 (×6) Å and 3 S at 2.32 Å. From it, that site's other neighbours are 3 S at 3.56 Å. One W lies 1.11 Å along the normal from a site of W, with 7 W at 2.23 and 3.58 (×6) Å and 3 S at 2.32 Å.", "largest_moments_μB": ["W 0.14", "W 0.14", "W 0.14", "W 0.14", "W 0.14", "W 0.14"], "Bader_charges_e": ["W +1.10", "W +1.10"], "one_electron_levels_in_the_gap_eV": {"HSE06": ["0.02: up, filled, 64% on W, 36% on S", "0.54: down, empty, 66% on W, 34% on S"], "r²SCAN+rVV10 with spin–orbit coupling": ["0.00: filled", "0.23: empty"]}, "charge_correction_eV": 0.78, "nearest_atoms": ["W 0.00 0.00 -1.12", "W 0.00 0.00 1.11", "S 0.00 2.25 1.64", "S 1.95 -1.13 1.64", "S -1.95 -1.13 1.64", "S 0.00 2.25 -1.65", "S 1.95 -1.13 -1.65", "S -1.95 -1.13 -1.65", "W -1.68 2.95 0.00", "W -3.40 -0.02 0.00", "W 1.68 2.95 0.00", "W -1.72 -2.93 0.00", "W 3.40 -0.02 0.00", "W 1.71 -2.93 0.00"]}, {"charge": 0, "method": "HSE06", "net_spin_μB": 0, "structure": "One W lies 1.12 Å along the normal from a site of W, with 7 W at 2.23 and 3.57 (×6) Å and 3 S at 2.31 Å. From it, that site's other neighbours are 3 S at 3.57 Å. One W lies 1.12 Å along the normal from a site of W, with 7 W at 2.23 and 3.57 (×6) Å and 3 S at 2.31 Å.", "Bader_charges_e": ["W +1.12", "W +1.12"], "one_electron_levels_in_the_gap_eV": {"HSE06": ["0.25: filled, 65% on W, 35% on S"], "r²SCAN+rVV10 with spin–orbit coupling": ["0.19 (×2): filled"]}, "nearest_atoms": ["W 0.00 0.00 -1.12", "W 0.00 0.00 1.11", "S 0.00 2.25 -1.66", "S 1.94 -1.12 1.66", "S 0.00 2.25 1.66", "S 1.94 -1.12 -1.67", "S -1.95 -1.12 1.66", "S -1.95 -1.12 -1.66", "W -3.40 0.00 0.00", "W -1.70 -2.94 0.00", "W -1.69 2.94 0.00", "W 1.70 -2.94 0.00", "W 3.39 -0.01 0.00", "W 1.69 2.94 0.00"]}], "lowest_neutral_shapes_of_the_search": [{"method": "r²SCAN+rVV10, roughly, in the small cell", "above_the_lowest_eV": 0.0, "net_spin_μB": 0, "structure": "One W lies 1.13 Å along the normal from a site of W, with 7 W at 2.25 and 3.56 (×6) Å and 3 S at 2.30 Å. From it, that site's other neighbours are 3 S at 3.59 Å. One W lies 1.12 Å along the normal from a site of W, with 7 W at 2.25 and 3.56 (×6) Å and 3 S at 2.30 Å."}, {"method": "r²SCAN+rVV10, roughly, in the small cell", "above_the_lowest_eV": 1.18, "net_spin_μB": 0, "structure": "One W lies in the sheet's middle plane, in a hollow, with 6 S at 2.38 (×2), 2.50 (×2) and 2.62 (×2) Å and 5 W at 2.52, 2.54, 2.61, 3.69 and 3.87 Å. One W lies in the sheet's middle plane, in a hollow, with 6 S at 2.38 (×2), 2.50 (×2) and 2.62 (×2) Å and 5 W at 2.52, 2.54, 2.61, 3.69 and 3.87 Å. A site of W is empty, and around it S–S is 3.06 (×2), 3.13, 3.56 (×2) and 3.68 (×4) Å, against 3.04 and 3.30 Å in the perfect sheet."}, {"method": "r²SCAN+rVV10, roughly, in the small cell", "above_the_lowest_eV": 1.91, "net_spin_μB": 0, "structure": "One W lies 0.57 Å along the normal and 1.04 Å sideways from a site of W, with 6 S at 2.31, 2.34, 2.58, 2.75 (×2) and 2.99 Å and 5 W at 2.46, 2.70, 2.73, 3.41 and 3.73 Å. From it, that site's other neighbours are 1 S at 4.45 Å. One W lies 1.02 Å along the normal and 1.04 Å sideways from a site of W, with 5 S at 2.31, 2.34, 2.39, 2.58 and 2.74 Å and 4 W at 2.46, 2.70, 2.95 and 3.51 Å. The sheet bends by 0.1 Å across the cell."}, {"method": "r²SCAN+rVV10, roughly, in the small cell", "above_the_lowest_eV": 2.03, "net_spin_μB": 2, "structure": "One W lies 0.08 Å from the sheet's middle plane, in a hollow, with 6 S at 2.41, 2.44 (×2) and 2.49 (×3) Å and 5 W at 2.45, 2.47 (×2), 3.77 and 3.85 Å. Of the host's atoms, these have drawn together: W–W from 3.30 to 2.76 Å, W–W from 3.30 to 2.88 Å, W–W from 3.30 to 2.89 Å, W–W from 3.30 to 2.91 Å and W–W from 3.30 to 2.94 Å, among others. Of the host's atoms, these have drawn apart: S–W from 2.44 to 3.28 Å."}], "run_times": ["r²SCAN+rVV10 single point in our DFT code (48 atoms): 14 s on 4 vCPUs (AMD EPYC).", "r²SCAN+rVV10 rough relaxations of the search, up to eight in turn, in our DFT code, 17 runs (49 atoms): 71 to 3,324 s each on 4 vCPUs (AMD EPYC, Intel Xeon).", "relaxations with a learned potential, and not DFT (49 atoms): 12 s on one shared H100.", "relaxations with the learned potential PET-MAD, and not DFT (49 atoms): 135 s on 16 vCPUs (AMD EPYC).", "r²SCAN+rVV10 single point in our DFT code, 4 runs (108 to 109 atoms): 29 to 159 s each on 16 vCPUs (AMD EPYC, Intel Xeon).", "r²SCAN+rVV10 relaxation in our DFT code, 8 runs (109 atoms): 45 to 282 s each on 16 vCPUs (AMD EPYC, AMD EPYC 9755, Intel Xeon).", "HSE06 single point in our DFT code (108 atoms): 100 s on 16 vCPUs (AMD EPYC).", "HSE06 relaxation in our DFT code, 2 runs (109 atoms): 239 to 706 s each on 16 vCPUs (Intel Xeon).", "HSE06 search for a lower electronic state in our DFT code, 2 runs (109 atoms): 39 to 48 s each on one H100.", "r²SCAN+rVV10 search for a lower electronic state in our DFT code, 2 runs (109 atoms): 162 to 309 s each on 16 vCPUs (AMD EPYC).", "screened hybrid single point in our DFT code (108 atoms): 735 s on 16 vCPUs (AMD EPYC).", "screened hybrid single point with a search for a lower electronic state in our DFT code, 2 runs (109 atoms): 52 to 73 s each on one H100.", "rev-vdW-DF2 single point in our DFT code (108 atoms): 43 s on 16 vCPUs (Intel Xeon).", "rev-vdW-DF2 relaxation with a search for a lower electronic state in our DFT code, 2 runs (109 atoms): 158 to 303 s each on 16 vCPUs (Intel Xeon).", "r²SCAN+rVV10 spin–orbit single point in our DFT code (108 atoms): 14 s on one H100.", "r²SCAN+rVV10 spin–orbit single point with a search for a lower electronic state in our DFT code, 2 runs (109 atoms): 18 to 38 s each on one H100."]}